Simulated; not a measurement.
{"formula": "Ba3CaGe2O6", "space_group": "P-3m1", "property": "relaxed structure and formation energy", "method": {"name": "r²SCAN", "program": "dft", "known_error": "On oxides and halides in our tests, it missed measured formation enthalpies by 0.07 eV per atom and volumes by 1% on average. Its competing phases and elements may have used one too. Put on one zero, their energies agreed within 0.13 meV per atom in nine of ten, but about one magnetic run in fifty ended in another state."}, "notes": ["The hull is built from a list of measured and predicted phases of these elements, in the same method. Most of those were relaxed by a learned potential and then loosely by DFT, which in a few left the potential's cell as it was.", "A label such as Ba1 counts that element's sites, in the structure's order.", "The formation energy is relative to bcc Ba, fcc Ca, diamond Ge and O₂ molecules.", "Our list of phases has no other structure of this formula, so none was compared.", "The gap in r²SCAN is typically 20 to 30% too narrow, by our tests."], "caution": "Some of these results are doubtful; see the notes after them.", "values": {"formation_energy_eV_per_atom": -2.617, "energy_above_hull_meV_per_atom": 0, "cohesive_energy_eV_per_atom": 5.37, "band_gap_eV": 2.49, "gap_is_direct": false, "least_direct_gap_eV": 2.6, "density_g_per_cm3": 5.4, "volume_Å3_per_atom": 17.76, "magnetic_order": "none", "dimensions_of_bonding": 3, "is_polar": false, "nearest_neighbours_Å": {"Ge–O": 1.85, "Ca–O": 2.29, "Ba–O": 2.8}, "neighbours": {"Ba1": "6 O at 2.80 Å", "Ba2": "9 O (3 at 2.87 and 6 at 2.99 Å)", "Ca": "6 O at 2.29 Å [CaO₆ octahedron]", "Ge": "3 O at 1.85 Å [GeO₃ trigonal pyramid]", "O": "1 Ge at 1.85 Å, 1 Ca at 2.29 Å and 4 Ba (1 at 2.80, 1 at 2.87 and 2 at 2.99 Å)"}, "shortest_distances_of_other_pairs_Å": {"Ba–Ge": 3.31, "Ba–Ca": 3.49, "Ba–Ba": 3.97}, "lowest_mixture_of_other_formulas": [{"formula": "Ba2GeO4", "space_group": "P2_1/c", "share_of_atoms": 0.583, "formation_energy_eV_per_atom": -2.717, "structure_is_from": "the Materials Project"}, {"formula": "CaO", "space_group": "Fm-3m", "share_of_atoms": 0.167, "formation_energy_eV_per_atom": -3.219, "structure_is_from": "the Materials Project"}, {"formula": "Ba3GeO5", "space_group": "P4/ncc", "share_of_atoms": 0.15, "formation_energy_eV_per_atom": -2.738, "structure_is_from": "the Materials Project"}, {"formula": "BaGe2", "space_group": "Pnma", "share_of_atoms": 0.1, "formation_energy_eV_per_atom": -0.631, "structure_is_from": "the Materials Project"}], "energy_above_that_mixture_meV_per_atom": -21}, "structure": {"cell": {"a": 5.935, "c": 6.988}, "sites": [["Ba", "1a", 0, 0, 0], ["Ba", "2d", "1/3", "2/3", 0.357], ["Ca", "1b", 0, 0, 0.5], ["Ge", "2d", "1/3", "2/3", 0.8306], ["O", "6i", 0.1782, 0.8218, 0.6976]], "relaxed_in": "r²SCAN", "before_relaxation": {"source": "a guess, made by putting other elements into another crystal's structure, and relaxing or resizing it with learned potentials", "space_group": "P-3m1", "cell": {"a": 5.933, "c": 6.975}, "sites": [["Ba", "1a", 0, 0, 0], ["Ba", "2d", "1/3", "2/3", 0.3572], ["Ca", "1b", 0, 0, 0.5], ["Ge", "2d", "1/3", "2/3", 0.8312], ["O", "6i", 0.1781, 0.8219, 0.697]]}}, "notes_on_the_results": {"notes": ["A learned potential took the relaxation's first steps, and DFT finished it. Its relaxation looked for no distortion of lower symmetry, except any that an order of spins or orbitals brings. A separate calculation of its harmonic phonons, in the same method, gave an imaginary mode. That may mean that the crystal would distort at 0 K. These values are for the structure as given.", "Through its 6 O, Ba1 shares faces with 2 Ca, edges with 6 Ba, and corners with 6 Ba (Ba–O–Ba 173°) and 6 Ge. Through its 9 O, Ba2 shares faces with 3 Ba, 3 Ca and 1 Ge, edges with 3 Ba and 3 Ge, and corners with 9 Ba. Through its 6 O, Ca shares faces with 8 Ba, and corners with 6 Ge. Through its 3 O, Ge shares a face with 1 Ba, edges with 3 Ba, and corners with 3 Ba and 3 Ca.", "The relaxed crystal is itself among the listed phases, one built by analogy with a form of Ba₃CaSn₂O₆.", "No moments survive from a start with parallel spins.", "The band gap is indirect, from Γ to A. The least direct gap lies at Γ."]}, "run_times": {"relaxation_and_ground_state": ["The learned potential PET-MAD, first guess at the structure, which DFT may not use (12 atoms): 12 s on 4 vCPUs (Intel Xeon).", "r²SCAN single point, 2 runs (12 atoms): 7 s (243 k-points) and 10 s (4×4×4 k-mesh, spin-polarised) on 4 vCPUs (AMD EPYC).", "r²SCAN relaxation (12 atoms, 4×4×4 k-mesh, 4 steps): 7 s on 4 vCPUs (AMD EPYC).", "r²SCAN single point with band energies, 2 runs (12 atoms, 4×4×4 k-mesh): 5 s (bands at 6 k-points) and 7 s (bands at 39 k-points) on 4 vCPUs (AMD EPYC).", "Together these used 3.2 vCPU-minutes."]}}